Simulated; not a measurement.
{"formula": "In4GeS4", "space_group": "Pa-3", "property": "refractive index and optical absorption", "method": {"name": "r²SCAN by independent particles, moved to HSE06's gap, without excitons, local fields, phonons or spin–orbit coupling", "program": "dft", "known_error": "In our tests on 54 crystals with direct gaps over 1.2 eV, it missed the refractive index measured below the gap by 3% on average, while Abbe numbers were about a quarter too high, and absorption near the edge was often only half the measured."}, "notes": ["The onsets share the error of HSE06's gap. In our tests on 150 semiconductors to which it gave 1 to 4 eV, HSE06 missed the measured gap by 0.3 eV on average, and was up to about 1 eV too narrow in ionic ones.", "The remaining notes are on the crystal's structure and ground state.", "The gap in r²SCAN is typically 20 to 30% too narrow, by our tests."], "caution": "Some of these results are doubtful; see the notes after them.", "values": {"refractive_index_at_long_wavelengths": 2.69, "electronic_permittivity": 7.24, "refractive_index_at_589_nm": 3.09, "abbe_number": null, "onset_of_direct_absorption_at_1_per_μm_eV": 2.04, "onset_above_band_gap_eV": 0.02, "onset_of_direct_absorption_at_10_per_μm_eV": 2.99, "direct_absorption_at_589_nm_per_μm": 2.3, "efficiency_of_an_ideal_solar_cell_0.5_μm_thick_by_direct_absorption_percent": 21.4}, "structure": {"cell": {"a": 12.304}, "sites": [["In", "8c", 0.2237, 0.2237, 0.2237], ["In", "24d", 0.0355, 0.5603, 0.7256], ["Ge", "8c", 0.1009, 0.1009, 0.1009], ["S", "8c", 0.4234, 0.4234, 0.4234], ["S", "24d", 0.0771, 0.7464, 0.1691]], "relaxed_in": "r²SCAN", "starting_structure": "a measured one from the Crystallography Open Database"}, "ground_state": {"method": "r²SCAN", "program": "dft", "energy_above_hull_meV_per_atom": 0, "magnetic_order": "none"}, "notes_on_the_results": {"notes": ["Every transition is moved up by 0.40 eV, which makes the least direct gap 2.02 eV, as in HSE06. That is also its band gap.", "The transition across r²SCAN's least direct gap, at Γ, is allowed: its Kane energy 2|p|²/m is 9.01 eV, as a mean over polarisations. That is summed over the 3 transitions within about 0.03 eV of the lowest.", "Up to 9 eV, the mean ε₂, smoothed, has peaks of 12 at 4.0 eV and 11 at 5.2 eV.", "Light of 589 nm lies above the direct gap, so the index there is the real part of a complex one, which we haven't tested and which can change fast with the wavelength. The index rises by 0.1872 from 656 to 486 nm, for an Abbe number of 11.2, which doesn't count, since the crystal absorbs at or near those wavelengths.", "Sunlight (AM1.5G) offers 14.2 mA/cm² above the band gap of 2.02 eV, of which a film 500 nm thick on a mirror, with no reflection at its front, absorbs 13.5. With only the radiative loss of a perfect absorber with that gap, a film's efficiency would be 21.4%."]}, "run_times": {"this_property": ["HSE06 single point (72 atoms, 4 k-points): 35 s on 32 vCPUs (AMD EPYC).", "r²SCAN single point with independent-particle optics (72 atoms, 3×3×3 k-mesh, 334 empty bands): 18 min on 32 vCPUs (AMD EPYC).", "r²SCAN single point with independent-particle optics (72 atoms, 3×3×3 k-mesh, 1 k-point for the optics, 125 empty bands): 74 s on 16 vCPUs (AMD EPYC).", "Together these used 10 vCPU-hours."]}}